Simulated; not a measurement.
{"formula": "TiSi2", "space_group": "Fddd", "property": "relaxed structure and ground state", "method": {"name": "PBE", "program": "dft", "in_general": "The crystal is relaxed with density functional theory in a plane-wave PAW code, using PBE, a GGA functional, with spin. DFT starts from a learned potential's guess (PET-MAD or PET-OMat) where that lies near the starting structure, and from the starting structure too where the guess goes far. A few collinear magnetic orders are tried wherever a moment survives, and the relaxation keeps the starting symmetry unless such an order lowers it. All this is at 0 K, for perfectly ordered crystals, without zero-point energy, spin–orbit coupling, a Hubbard U or long-range dispersion forces."}, "values": {"volume_Å3_per_atom": 14.18, "density_g_per_cm3": 4.06, "formation_energy_eV_per_atom": -0.558, "band_gap_eV": 0.0, "magnetic_order": "none"}, "structure": {"origin_choice": 2, "cell": {"a": 4.805, "b": 8.271, "c": 8.562}, "sites": [["Ti", "8a", 0.125, 0.125, 0.125], ["Si", "16f", 0.125, 0.4618, 0.125]], "relaxed_in": "PBE", "starting_structure": "a measured one from the Crystallography Open Database", "before_relaxation": {"space_group": "Fddd", "origin_choice": 2, "cell": {"a": 4.8, "b": 8.268, "c": 8.552}, "sites": [["Ti", "8a", 0.125, 0.125, 0.125], ["Si", "16f", 0.125, 0.4617, 0.125]]}}, "measured": ["Measured at an unlisted temperature: a = 4.800 Å, b = 8.268 Å and c = 8.552 Å (Materials Research Society Symposia Proceedings 646 N4.3.1, 2001; COD 1532210). The relaxed volume is 0.3% larger. In the measured cell, the relaxed fractional coordinates put every atom within 0.01 Å of its measured place."], "notes_on_the_results": {"notes": ["Relaxed TiSi₂: space group Fddd, 6 atoms in the primitive cell, 14.18 Å³ per atom, 4.06 g/cm³", "Neighbours: Ti has 10 Si (4 at 2.56, 4 at 2.76 and 2 at 2.79 Å) and 4 Ti at 3.21 Å. Si has 5 Si (2 at 2.53, 1 at 2.70 and 2 at 2.80 Å) and 5 Ti (2 at 2.56, 2 at 2.76 and 1 at 2.79 Å).", "Formation energy: −0.558 eV per atom, from hcp Ti (space group P6_3/mmc) and Si (space group Fd-3m).", "Magnetism: no moments. No lower state came from starting with parallel spins.", "Band gap (PBE): none, so it is a metal. The density of states at the Fermi level, averaged over about 0.1 eV, is 0.39 per eV per atom."]}, "run_times": {"this_calculation": ["PBE single point, 5 runs (6 atoms): from 3 s (360 k-points, light settings) to 13 s (360 k-points, spin-polarised, light settings) on 4 vCPUs, summing to 32 s.", "PBE relaxation (6 atoms, 8×8×8 k-mesh, 7 steps): 24 s on 4 vCPUs (Intel Xeon).", "PBE relaxation (6 atoms, 960 k-points, 4 steps): 9 s on 16 vCPUs (Intel Xeon).", "PBE single point with band energies (6 atoms, 8×8×8 k-mesh, bands at 428 k-points): 4 s on 4 vCPUs (AMD EPYC).", "Together these used 6.4 vCPU-minutes."]}}